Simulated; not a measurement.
{"formula": "Ca8PtN4", "space_group": "F-43m", "property": "orbital make-up of the electronic states", "method": {"name": "r²SCAN, with Löwdin's projections of the states", "program": "our DFT code", "known_error": "In our tests on 61 crystals, our DFT code and VASP agreed within 0.05 eV on a centre and 1 point on a share nine times in ten, but another choice of orbitals often changes a share by 10 to 60% of itself, and typically moves a centre by 0.1 eV, or by 0.3 for an early metal's d and 0.7 for a metal's p."}, "notes": ["Our DFT code projects the states on free atoms' orbitals, made orthogonal by Löwdin's method, and our own script averages over energy, so counts and shares are approximate.", "A shell's centre is the mean energy of the middle 80% of its filled states, over all its element's atoms, and its marks are the means around their 10% and 90% points. Its count includes its share of the bonds, so a formally empty shell has one too.", "What a shell has below the lowest energy that is counted, as in the 2s bands of N, O and F, is left out, so its count can be short.", "Energies are from the valence-band top, and states are counted down to −12 eV. A shell may have gaps between its marks, so its centre is a mean and needn't be a level. Weight in a distant band can pull a mark far out, and the centre too.", "The shares of the highest filled and the lowest empty state are means over any states that are degenerate with them. Those within 0.3 eV can differ, since a flatter band nearby can outweigh that state.", "The empty d shell of Ca is projected on for the shares, and not for the counts.", "The d shell of Ca is wide enough to take in part of the neighbours' states, so its weight in the filled states can be too high.", "These states are calculated without spin–orbit coupling, which would split Pt 5d.", "The remaining notes are on the crystal's structure and ground state.", "With spin–orbit coupling a gap in r²SCAN is usually too narrow, so it needn't be nearer the real one than the gap without."], "caution": "Some of these results are doubtful; see the notes after them.", "values": {"filled_shells": {"Pt 5d": {"electrons_per_atom": 9.6, "centre_eV": -2.79, "lower_mark_eV": -2.9, "upper_mark_eV": -2.4}, "N 2p": {"electrons_per_atom": 4.9, "centre_eV": -1.71, "lower_mark_eV": -2.4, "upper_mark_eV": -1.3}}, "shares_within_0.3_eV_of_the_valence_band_top_percent": {"Ca 3d": 28, "N 2p": 20, "Pt 5d": 2, "the rest": 51}, "shares_within_0.3_eV_of_the_conduction_band_bottom_percent": {"Ca 3d": 53, "N 2p": 8, "Pt 5d": 2, "the rest": 38}, "shares_of_the_highest_filled_state_percent": {"Ca 3d": 23, "N 2p": 14, "the rest": 63}, "shares_of_the_lowest_empty_state_percent": {"Ca 3d": 41, "N 2p": 13, "Pt 5d": 2, "the rest": 44}}, "structure": {"cell": {"a": 10.546}, "sites": [["Ca", "16e", 0.1454, 0.1454, 0.1454], ["Ca", "16e", 0.608, 0.608, 0.608], ["Pt", "4a", 0, 0, 0], ["N", "16e", 0.3765, 0.3765, 0.3765]], "relaxed_in": "r²SCAN", "starting_structure": "a calculated one from the Alexandria database"}, "ground_state": {"method": "r²SCAN", "program": "our DFT code", "energy_above_hull_meV_per_atom": 88, "magnetic_order": "none"}, "notes_on_the_results": {"notes": ["The rest of the states lies in shells that aren't named, such as most elements' outer s, or in no orbital, as between the atoms. At the valence-band top and lowest empty state it is so large that the named shells are a poor description. Most metals' empty p shells aren't projected on, so their neighbours' counts and shares take in part of that weight.", "The remaining notes are on the crystal's structure and ground state.", "At its size, the gap in r²SCAN is typically 20 to 40% too narrow, by our tests, and can be under half the real one."]}, "run_times": {"this_property": ["Our DFT code, r²SCAN single point with density of states, 2 runs (13 atoms, 5×5×5 k-mesh, 9×9×9 k-mesh for the density of states): 16 to 17 s each on 16 vCPUs (AMD EPYC).", "Of these, the runs added for the analysis of the shells (methods run: r²SCAN) used 4.3 vCPU-minutes.", "Of these, the runs added for the analysis of the band edges (methods run: r²SCAN) used 4.5 vCPU-minutes.", "A calculation may also rest on runs that weren't added for it."]}}